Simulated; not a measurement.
{"step": "As–H + H′₂ → As–H′ + HH′", "site": "a dangling bond on As, backed by two Ga and one As", "place": "1.6 Å into the GaAs from interface 2, the lower As-terminated (001) face of GaAs under Al₂O₃", "stack": "Al₂O₃ on As-terminated GaAs(001)", "series": ["a molecule that takes the H off one passivated site (at H108, a dangling bond on As, backed by two Ga and one As) in a stack of Al₂O₃ on As-terminated GaAs(001), by the molecule", "the step X–H + H′₂ → X–H′ + HH′ (X is the site's own atom), at the dangling bonds in a stack of Al₂O₃ on As-terminated GaAs(001)"], "model": "The clean cell has 242 atoms and is 11.3 × 11.3 Å in the plane. It repeats 19 Å of GaAs and 12 Å of amorphous Al₂O₃, with no vacuum. The cell is a periodic stack of 19 Å of GaAs(001), at its own r²SCAN lattice in the plane, and 12 Å of amorphous Al₂O₃, of about 3.1 g/cm³. The channel's two faces have 12 As–Al and 4 As–H bonds, and 4 As–As between their own atoms. The film has just enough oxygen to close every shell. The learned potentials NEP89 and PET-MAD melted the film and cooled it over about 110 ps, with restraints that kept the faces' chosen bonds, the layers and a small dipole, and kept it from crystallising. It was chosen from several such quenches for a clean gap and a weak field in the channel, in r²SCAN. r²SCAN made and undid 24 defects in it, to let it settle, and relaxed its atoms and its period. A real interface has many local structures, and this is only one model. Its faces' As was allowed to bond to the film's metal but not to O, which sets a large dipole. Eight As atoms there are threefold. In HSE06 the film's bands, and probably its defects' levels with them, lie 1.0 eV lower against the channel than on a cation-terminated (001) face, and the barrier for electrons is 0.4 eV in place of 1.4. Measured barriers are nearer the latter.", "method": "Plane-wave PAW DFT in our DFT code, with waves that fade out about a cutoff of 510 eV and end at 561, the one k-point (¼, ¼, ¼) and 0.01 eV of Gaussian smearing. A model of springs sketched routes for this step, with its possible partners and the sides from which they meet. PET-MAD and another learned potential followed those, and proposed 3 routes. The meta-GGA r²SCAN took a single point at each one's top, and relaxed the ends of each, with all atoms free in a fixed lattice. It ran a climbing-image nudged elastic band of five inner images on 2 of them, and the one with about the lowest top is given, with a preference for the named bonds and for low ends. The screened hybrid HSE06 then relaxed that route's ends and band again. The values in the double range-separated hybrid HISS are single points on HSE06's structures. The values in r²SCAN+rVV10 and the GGA RPBE are single points on r²SCAN's structures. The periodic images of each stage's fitted dipole are removed by this study's own model of layered dielectrics. Every functional's start, top and end were solved with a search for lower electronic states. This is one step at one site of one model, and another mechanism can be lower. The energies have no vibrations, tunnelling or temperature.", "known_errors": "Against 10 measured activation energies of H₂'s reaction with dangling bonds and of the H's loss, with zero-point terms, HSE06 was 0.35 eV off on average (16% of their size). That missed our marks, but beat predicting no change between like cases. The others' mean misses were: HISS 0.36 eV (17%), r²SCAN 0.39 eV (18%). At the Si and Ge of a channel, its barriers counted from H₂ in the gas were on average 0.33 eV too low (21%), and its energies to free an H atom 0.48 eV too high (18%). Some of the measured barriers count from H₂ dissolved in the oxide, which could move that first error by 0.1 eV (6%) either way. Those are all in Si, SiGe, SiC or SiO₂, and no other material's, passivant's or step's energy was checked. In 162 cases drawn at random, a wider search from another seed found a top over 0.1 eV lower in r²SCAN for 11, by up to 1.05 eV (65% of its barrier). In 124 cases, VASP's r²SCAN barrier on the same structures differed by 0.01 eV on average (0.9%).", "notes": ["In HSE06 and r²SCAN the program warned that an end may lie above its minimum, which would make the barrier from it too low.", "In HSE06 the path passes a well of at least 1.02 eV, so it is more than one step, and only one of its tops was climbed.", "In HSE06 the path dips at least 0.06 eV under its start on that side of the top, so the barrier from that dip is higher.", "In HSE06 the path dips at least 0.99 eV under its end on that side of the top, so the barrier from that dip is higher.", "In r²SCAN the path from the start has to climb at least 0.96 eV out of a well past the top, which is more than its barrier. So no rate is given that way.", "In r²SCAN the path passes a well of at least 0.96 eV, so it is more than one step, and only one of its tops was climbed.", "In r²SCAN the path dips at least 0.91 eV under its end on that side of the top, so the barrier from that dip is higher."], "conventions": "The reaction energy is the end's less the start's. Each is this route's own local minimum, with the reactants or the products side by side, and their lowest form can lie well under it. Atoms keep their numbers in the clean stack, but for added ones and the site's own H, which follow those, and z runs across the layers. Each near atom is given in one periodic image, so a bond may cross the cell's edge. An IAO charge is an atom's charge in our DFT code's intrinsic atomic orbitals.", "bonds_in_HSE06": {"broken": ["As5–H243", "H244–H245"], "formed": ["As5–H244", "H243–H245"]}, "barrier_eV": {"HSE06": 0.83, "HISS": 1.0, "r²SCAN": 0.67, "r²SCAN+rVV10": 0.67, "RPBE": 0.63}, "reverse_barrier_eV": {"HSE06": 0.83, "HISS": 1.0, "r²SCAN": 0.67, "r²SCAN+rVV10": 0.67, "RPBE": 0.63}, "reaction_energy_eV": {"HSE06": 0.0, "HISS": 0.0, "r²SCAN": 0.0, "r²SCAN+rVV10": 0.0, "RPBE": 0.0}, "eV over the neutral passivated site alone and H₂ in the gas": {"start": {"HSE06": 0.29, "HISS": 0.23, "r²SCAN": 0.24, "r²SCAN+rVV10": 0.14, "RPBE": 0.6}, "top": {"HSE06": 1.12, "HISS": 1.23, "r²SCAN": 0.91, "r²SCAN+rVV10": 0.81, "RPBE": 1.23}, "end": {"HSE06": 0.29, "HISS": 0.23, "r²SCAN": 0.24, "r²SCAN+rVV10": 0.14, "RPBE": 0.6}}, "agreement_of_the_functionals": {"spread_of_the_barrier": "0.37 eV, or 45% of HSE06's barrier", "all_give_the_reaction_energy_one_sign": true}, "paths": {"HSE06": {"distance_along_it_angstrom": [0.0, 1.74, 4.23, 7.48, 9.62, 12.15, 14.71], "uncorrected_energy_eV": [0.0, -0.06, 0.83, -0.99, -0.42, 0.03, 0.0], "lengths_angstrom": {"As5–H243": [1.51, 1.51, 1.61, 3.14, 2.88, 2.56, 3.44], "As5–H244": [3.3, 3.08, 2.47, 3.48, 2.38, 1.51, 1.51], "H243–H245": [3.04, 2.87, 2.05, 2.55, 1.55, 0.75, 0.76], "H244–H245": [0.76, 0.75, 0.87, 2.1, 2.15, 2.63, 2.82]}}, "r²SCAN": {"distance_along_it_angstrom": [0.0, 2.44, 4.23, 7.12, 8.82, 11.29, 14.12], "uncorrected_energy_eV": [0.0, 0.03, 0.67, -0.91, -0.44, 0.05, 0.0], "lengths_angstrom": {"As5–H243": [1.52, 1.52, 1.6, 2.79, 2.92, 2.54, 3.44], "As5–H244": [3.3, 3.1, 2.47, 3.41, 2.39, 1.51, 1.52], "H243–H245": [3.04, 2.05, 2.08, 2.28, 1.59, 0.75, 0.76], "H244–H245": [0.76, 0.75, 0.86, 2.22, 2.16, 2.65, 2.81]}}}, "hydrogen's_vibrations_in_r²SCAN": {"moving_atoms_with_all_others_held": ["H243", "H244", "H245"], "harmonic_modes_per_cm": {"start": [353, 410, 477, 507, 549, 600, 799, 2155, 4053], "top": ["676i", 288, 374, 635, 876, 914, 1085, 1626, 2548], "end": [355, 410, 478, 512, 552, 600, 805, 2155, 4046]}, "zero_point_energy_to_add_eV": {"barrier": {"H": -0.097, "D": -0.068}, "reverse_barrier": {"H": -0.097, "D": -0.069}, "reaction_energy": {"H": 0.001, "D": 0.0}}}, "rates": {"about": "Estimates as (kT/h) exp(−barrier/kT), with any zero-point term above, and with no entropy or tunnelling. They are for atoms that already lie as at that end, so the supply of a reactant isn't in them. A barrier under 0.15 eV has none, nor has a path with no top between its ends, or an end that is held or that lies over a dip. The isotope ratio is from the harmonic partition functions of the modes above. An error of 0.1 eV is a factor of 18 at 125 °C, and of 6 at 400 °C.", "forward at 125 °C": {"log10_per_second": {"HSE06": 3.6, "HISS": 1.5}, "spread_in_decades": 2.1, "rate_over_that_with_D_for_every_moving_H": 3.1}, "forward at 400 °C": {"log10_per_second": {"HSE06": 7.7, "HISS": 6.4}, "spread_in_decades": 1.3, "rate_over_that_with_D_for_every_moving_H": 2.3}}, "electrons_in_HSE06": {"gap of GaAs, eV": 1.25, "start": {"iao_charges": {"H243": -0.04, "H244": 0.03, "H245": 0.0, "As5": 0.17}}, "top": {"iao_charges": {"H243": 0.01, "H244": -0.08, "H245": 0.02, "As5": 0.04}, "localised orbitals over the valence edge of GaAs": [{"eV": 0.06, "spin": "both", "filling": 1.0, "largest_shares": {"As6": 0.23, "H245": 0.08, "H244": 0.08, "As3": 0.08}}]}, "end": {"iao_charges": {"H243": 0.0, "H244": -0.04, "H245": 0.03, "As5": 0.17}}}, "ends_in_HSE06": {"start": [{"atom": "H243", "bonds_angstrom": {"As5": 1.514}}, {"atom": "H244", "bonds_angstrom": {"H245": 0.762}}, {"atom": "H245", "bonds_angstrom": {"H244": 0.762}}, {"atom": "As5", "bonds_angstrom": {"H243": 1.514, "As4": 2.449, "Ga14": 2.526, "Ga13": 2.557}, "bond_angles_degrees": [100.3, 106.9, 107.0, 108.2, 109.8, 122.4]}], "end": [{"atom": "H243", "bonds_angstrom": {"H245": 0.762}}, {"atom": "H244", "bonds_angstrom": {"As5": 1.514}}, {"atom": "H245", "bonds_angstrom": {"H243": 0.762}}, {"atom": "As5", "bonds_angstrom": {"H244": 1.514, "As4": 2.45, "Ga14": 2.527, "Ga13": 2.556}, "bond_angles_degrees": [100.5, 106.9, 107.0, 108.2, 109.5, 122.5]}]}, "near_atoms_in_HSE06_angstrom": {"start": {"H245": [-2.13, 1.13, -0.14], "H244": [-1.4, 0.89, -0.12], "As6": [1.04, 0.85, 0.25], "H243": [-1.78, -1.89, -0.35], "O202": [-0.12, 1.7, -2.31], "O240": [0.2, -2.3, -2.1], "As5": [-2.14, -2.07, 1.11], "Ga16": [-0.07, 2.65, 1.6], "O130": [-2.37, -0.41, -2.26], "Al153": [-1.8, 1.25, -2.44], "Ga14": [-0.11, -3.04, 2.26], "Al179": [-1.66, -2.2, -2.58], "As21": [-1.61, 1.32, 3.18], "Ga13": [-3.34, 0.02, 1.97], "Al211": [0.21, -3.92, -1.25], "O143": [-2.97, 2.57, -1.84], "O198": [-1.48, -4.12, -1.99], "O235": [-3.46, -2.57, -2.21], "Al209": [-4.15, -0.94, -2.48], "As2": [-5.08, 0.87, 0.45], "Al154": [-4.71, 2.17, -1.59], "As4": [-3.83, -3.84, 0.93], "Al224": [-3.86, -4.11, -1.46]}, "top, those over 0.1 Å from the start": {"H245": [0.0, 0.0, 0.0], "H244": [-0.62, -0.58, -0.17], "As6": [1.38, 1.3, 0.32], "H243": [-1.42, -1.45, -0.29], "As5": [-2.17, -2.13, 0.96], "Ga16": [-0.15, 2.75, 1.68], "Ga14": [-0.2, -2.99, 2.24], "Ga13": [-3.29, -0.06, 1.9], "As4": [-3.93, -3.9, 0.94]}, "end, those over 0.1 Å from the start": {"H245": [-1.4, 0.9, -0.12], "H244": [-1.78, -1.89, -0.34], "H243": [-2.13, 1.13, -0.14]}}, "other_routes_in_r²SCAN": ["Its top lies 0.00 eV over the given one's, and in it As6–H245 also breaks and H244–H245 doesn't change as named."], "run_times": ["r²SCAN relaxation in our DFT code (242 atoms): 146 s on 16 vCPUs (AMD EPYC).", "r²SCAN single point with a search for lower states in our DFT code, 4 runs (242 to 244 atoms): 100 to 205 s each on 32 vCPUs (AMD EPYC, Intel Xeon).", "sketches of the reaction's routes from a model of springs: 3 s on 2 vCPUs (Intel Xeon).", "searches for saddles and their ends with a learned potential, and not DFT (244 atoms): 25 s on one shared H100.", "r²SCAN single point in our DFT code, 3 runs (244 atoms): 85 to 94 s each on 16 vCPUs (AMD EPYC, Intel Xeon 6975P-C).", "r²SCAN relaxation of a reaction's end in our DFT code, 8 runs (244 atoms): 120 to 334 s each on 16 vCPUs (AMD EPYC, Intel Xeon, Intel Xeon 6975P-C).", "search of the reaction's routes with the learned potential PET-MAD (244 atoms): 718 s on 16 vCPUs (AMD EPYC).", "r²SCAN elastic band in our DFT code, 2 runs (244 atoms): 1,804 to 1,892 s each on 32 vCPUs (AMD EPYC 9755).", "HSE06 relaxation in our DFT code (242 atoms): 32 s on one H200.", "HSE06 single point with a search for lower states in our DFT code (242 atoms): 48 s on one H200.", "HSE06 relaxation of a reaction's end in our DFT code, 2 runs (244 atoms): 190 to 428 s each on 32 vCPUs (AMD EPYC, AMD EPYC 9755).", "HSE06 elastic band in our DFT code (244 atoms): 250 s on one H100.", "HSE06 single point with a search for lower states in our DFT code, 3 runs (244 atoms): 873 to 1,190 s each on 32 vCPUs (AMD EPYC).", "HISS single point with a search for lower states in our DFT code, 3 runs (244 atoms): 964 to 1,343 s each on 32 vCPUs (AMD EPYC).", "HISS single point with a search for lower states in our DFT code (242 atoms): 74 s on one H200.", "RPBE single point with a search for lower states in our DFT code, 4 runs (242 to 244 atoms): 92 to 125 s each on 32 vCPUs (AMD EPYC).", "r²SCAN+rVV10 single point with a search for lower states in our DFT code, 4 runs (242 to 244 atoms): 102 to 190 s each on 32 vCPUs (AMD EPYC, AMD EPYC 9755, Intel Xeon).", "r²SCAN displacements of hydrogen in our DFT code, 3 runs (244 atoms): 736 to 1,318 s each on 16 vCPUs (AMD EPYC, Intel Xeon)."]}